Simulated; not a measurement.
{"formula": "CaPt2Ge3", "space_group": "C2/m", "property": "electric field gradients and quadrupole couplings", "method": {"name": "r²SCAN", "program": "dft", "known_error": "These runs use's own PAW data, which differ from the ground state's."}, "notes": ["The gradients are for atoms at rest. Vzz is the tensor's principal value of largest size. A coupling is the size of eQVzz/h, for the isotope's tabulated quadrupole moment Q (Stone, IAEA, INDC(NDS)-0833, 2021). A site's number counts its element's sites in the structure's order.", "Spin–orbit coupling is left out, which can move the gradients at and beside Pt. In our tests it moved some heavy elements' by next to nothing, and Bi's in Bi₂Se₃ by over half."], "caution": "Some of these results are doubtful; see the notes after them.", "structure": {"cell": {"a": 16.479, "b": 4.186, "c": 10.157, "beta": 106.33}, "sites": [["Ca", "2a", 0, 0, 0], ["Ca", "4i", 0.1565, 0, 0.7039], ["Pt", "4i", 0.1988, 0, 0.1117], ["Pt", "4i", 0.3545, 0, 0.5631], ["Pt", "4i", 0.4855, 0, 0.2221], ["Ge", "2d", 0, 0.5, 0.5], ["Ge", "4i", 0.0398, 0, 0.3626], ["Ge", "4i", 0.2213, 0, 0.375], ["Ge", "4i", 0.3419, 0, 0.0638], ["Ge", "4i", 0.3712, 0, 0.8237]], "relaxed_in": "r²SCAN", "starting_structure": "a calculated one from the Alexandria database"}, "values": {"sites": {"Ca1": {"Vzz_1e21_V_per_m2": 0.72, "asymmetry": 0.5, "isotope": "43Ca", "quadrupole_coupling_size_MHz": 0.706, "highest_NQR_line_MHz": 0.147}, "Ca2": {"Vzz_1e21_V_per_m2": 0.97, "asymmetry": 0.06, "isotope": "43Ca", "quadrupole_coupling_size_MHz": 0.961, "highest_NQR_line_MHz": 0.206}, "Pt1": {"Vzz_1e21_V_per_m2": 11.9, "asymmetry": 0.63, "Vzz_axis": "along c (towards a neighbouring Ge)"}, "Pt2": {"Vzz_1e21_V_per_m2": -7.76, "asymmetry": 0.25, "Vzz_axis": "at 20° to its shortest bond (to Ge)"}, "Pt3": {"Vzz_1e21_V_per_m2": -11.5, "asymmetry": 0.49, "Vzz_axis": "at 20° to its shortest bond (to Ge)"}, "Ge1": {"Vzz_1e21_V_per_m2": -5.51, "asymmetry": 0.1, "isotope": "73Ge", "quadrupole_coupling_size_MHz": 26.1, "highest_NQR_line_MHz": 4.35}, "Ge2": {"Vzz_1e21_V_per_m2": 7.78, "asymmetry": 0.1, "isotope": "73Ge", "quadrupole_coupling_size_MHz": 36.9, "highest_NQR_line_MHz": 6.14}, "Ge3": {"Vzz_1e21_V_per_m2": -5.08, "asymmetry": 0.36, "isotope": "73Ge", "quadrupole_coupling_size_MHz": 24.1, "highest_NQR_line_MHz": 3.97}, "Ge4": {"Vzz_1e21_V_per_m2": -8.59, "asymmetry": 0.4, "isotope": "73Ge", "quadrupole_coupling_size_MHz": 40.7, "highest_NQR_line_MHz": 6.7}, "Ge5": {"Vzz_1e21_V_per_m2": 5.92, "asymmetry": 0.82, "isotope": "73Ge", "quadrupole_coupling_size_MHz": 28.1, "highest_NQR_line_MHz": 4.41}}}, "ground_state": {"method": "r²SCAN", "program": "dft", "energy_above_hull_meV_per_atom": 111, "magnetic_order": "none"}, "notes_on_the_results": {"notes": ["By Löwdin's projections in the DFT code, Pt1's d orbitals hold 8.98 electrons, and dxy + dx²−y² − (dxz + dyz)/2 − dz² is +0.09, with z along the axis of Vzz; Pt2's d orbitals hold 8.95 electrons, and dxy + dx²−y² − (dxz + dyz)/2 − dz² is 0.00, with z along the axis of Vzz; Pt3's d orbitals hold 9.02 electrons, and dxy + dx²−y² − (dxz + dyz)/2 − dz² is +0.08, with z along the axis of Vzz. These counts move charge from anions to cations, so they compare only between sites with like neighbours, and to about 0.03 electron. A positive imbalance makes Vzz more positive, but uneven p orbitals, which aren't counted, often outweigh it.", "The gradient at Pt1, Pt2 and Pt3 is what is left of large parts that cancel.", "At Ca1, Ca2, Ge1, Ge2, Ge3, Ge4 and Ge5, a coarser mesh of k-points may change the gradient by up to a quarter, or by 0.04 × 10²¹ V/m² where it is small.", "We haven't compared a gradient at Pt1, Pt2 and Pt3 with measurement, so the known error doesn't cover it.", "Where the asymmetry is near 1, Vzz's sign and axis say little."]}, "run_times": {"this_property": ["r²SCAN single point with electric field gradients (18 atoms, 648 k-points): 48 s on 16 vCPUs (Intel Xeon).", "r²SCAN single point with electric field gradients on a coarser k-mesh as a check (18 atoms, 288 k-points): 2.1 min on 4 vCPUs (Intel Xeon).", "r²SCAN single point (18 atoms, 288 k-points): 68 s on 16 vCPUs (Intel Xeon).", "Together these used 39 vCPU-minutes."]}}